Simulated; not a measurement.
{"formula": "Rb2PbO2", "space_group": "P-1", "property": "orbital make-up of the electronic states", "method": {"name": "r²SCAN+rVV10, with Löwdin's projections of the states", "program": "our DFT code", "known_error": "In our tests on 61 crystals, our DFT code and VASP agreed within 0.05 eV on a centre and 1 point on a share nine times in ten, but another choice of orbitals often changes a share by 10 to 60% of itself, and typically moves a centre by 0.1 eV, or by 0.3 for an early metal's d and 0.7 for a metal's p."}, "notes": ["Our DFT code projects the states on free atoms' orbitals, made orthogonal by Löwdin's method, and our own script averages over energy, so counts and shares are approximate.", "A shell's centre is the mean energy of the middle 80% of its filled states, over all its element's atoms, and its marks are the means around their 10% and 90% points. Its count includes its share of the bonds, so a formally empty shell has one too.", "What a shell has below the lowest energy that is counted, as in the 2s bands of N, O and F, is left out, so its count can be short.", "Energies are from the valence-band top, and states are counted down to −12 eV, or −17 for Rb 4p and Pb 6s. A shell may have gaps between its marks, so its centre is a mean and needn't be a level. Weight in a distant band can pull a mark far out, and the centre too.", "The shares of the highest filled and the lowest empty state are means over any states that are degenerate with them. Those within 0.3 eV can differ, since a flatter band nearby can outweigh that state.", "The rest of the states lies in shells that aren't named, such as most elements' outer s, or in no orbital, as between the atoms. Most metals' empty p shells aren't projected on, so their neighbours' counts and shares take in part of that weight.", "These states are calculated without spin–orbit coupling, which would split Pb 6p and Rb 4p.", "The remaining notes are on the crystal's structure and ground state.", "The gap in r²SCAN+rVV10 is typically 20 to 30% too narrow, by our tests."], "caution": "The crystal's structure or ground state is in some doubt; see the notes after the results.", "values": {"filled_shells": {"Rb 4p": {"electrons_per_atom": 5.9, "centre_eV": -10.47, "lower_mark_eV": -10.9, "upper_mark_eV": -10.0}, "Pb 6s": {"electrons_per_atom": 1.5, "centre_eV": -6.46, "lower_mark_eV": -7.2, "upper_mark_eV": -1.7}, "Pb 6p": {"electrons_per_atom": 1.4, "centre_eV": -2.07, "lower_mark_eV": -4.0, "upper_mark_eV": -0.5}, "O 2p": {"electrons_per_atom": 5.1, "centre_eV": -1.45, "lower_mark_eV": -3.7, "upper_mark_eV": -0.6}}, "shares_within_0.3_eV_of_the_valence_band_top_percent": {"O 2p": 69, "Pb 6p": 15, "Pb 6s": 11, "the rest": 6}, "shares_within_0.3_eV_of_the_conduction_band_bottom_percent": {"Pb 6p": 55, "O 2p": 14, "Pb 6s": 1, "the rest": 31}, "shares_of_the_highest_filled_state_percent": {"O 2p": 67, "Pb 6s": 14, "Pb 6p": 14, "the rest": 5}, "shares_of_the_lowest_empty_state_percent": {"Pb 6p": 53, "O 2p": 15, "the rest": 32}}, "structure": {"cell": {"a": 7.516, "b": 7.693, "c": 10.283, "alpha": 84.52, "beta": 70.19, "gamma": 60.93}, "sites": [["Rb", "2i", 0.0671, 0.4479, 0.1738], ["Rb", "2i", 0.0682, 0.9398, 0.183], ["Rb", "2i", 0.2415, 0.2605, 0.496], ["Rb", "2i", 0.3897, 0.5725, 0.8655], ["Pb", "2i", 0.3043, 0.7103, 0.4707], ["Pb", "2i", 0.4051, 0.057, 0.8688], ["O", "2i", 0.0703, 0.2127, 0.9773], ["O", "2i", 0.1985, 0.594, 0.3519], ["O", "2i", 0.3399, 0.4868, 0.6272], ["O", "2i", 0.4953, 0.8067, 0.0089]], "relaxed_in": "r²SCAN+rVV10", "starting_structure": "a calculated one from the Materials Project"}, "ground_state": {"method": "r²SCAN+rVV10", "program": "our DFT code", "energy_above_hull_meV_per_atom": 0, "magnetic_order": "none"}, "notes_on_the_results": {"notes": ["The highest energy at which Rb 4p holds most of the states is −9.91 eV, and the next band begins 2.60 eV above that.", "The remaining notes are on the crystal's structure and ground state.", "Learned potentials relaxed some other structures of this formula and put them higher, and DFT didn't calculate them, so one may still be lower."]}, "run_times": {"this_property": ["Our DFT code, r²SCAN+rVV10 single point with density of states (20 atoms, 48 k-points, 486-point k-mesh for the density of states): 82 s on 16 vCPUs (AMD EPYC)."]}}